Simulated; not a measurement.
{"fragment": "CH3CH(CH3)N", "formula": "C3H7N", "face": "CoSi₂(111)", "about": "Part of a network of reactions for the thermal atomic layer deposition of CoSi2 on itself. The slab was cut from the crystal at rev-vdW-DF2's lattice (a = 5.349 Å), and is 10.7 Å thick, with its lowest 50% of atoms held and Si outermost. In rev-vdW-DF2 it had the lowest surface energy of 18 endings of 9 low-index faces that aren't polar, each in its smallest cell, at chemical potentials midway between those of the film's equilibria with its two neighbouring solids. In rev-vdW-DF2's tests of this slab with Cl, CO and an adatom, a finer k-mesh than the energies' moved an energy of adsorption by up to 0.02 eV (1.6%), a wider cell (where the site was the same) by 0.01 eV (1.2%), and more held layers by 0.09 eV (7.5%), where the percentages are of those energies' mean size.", "method": "Plane-wave PAW DFT. rev-vdW-DF2 made the structures and vibrations, from starts that learned potentials proposed, and r²SCAN+rVV10, optB88-vdW and RPBE are single points on those structures. optB88-vdW is close kin to rev-vdW-DF2, so their agreement shows little, and RPBE has no dispersion, so it binds large fragments too weakly. A star marks what is adsorbed. Each fragment is alone in its cell on a clean face, where a film that grows is crowded and rough. Energies are electronic, with no zero-point energy unless they say so. The slab is Co36Si72, with its lowest 54 atoms held, in a cell of 1.12 nm² by 27.5 Å, with a dipole correction. Its k-mesh is 2×2 shifted for structures and 3×3 shifted for energies, which are extrapolated from a Gaussian smearing of 0.2 eV. Each energy had a search for lower electronic states. rev-vdW-DF2's also tested for a magnet, and the other methods have spin only where it found one. Free molecules and solids were relaxed in rev-vdW-DF2 too, in cells and meshes of their own, and each method has one cutoff for them and the slab. Atoms count as bonded within 1.22 times the sum of their covalent radii plus 0.1 Å, and hollows of different stacking aren't told apart. Wavenumbers are with the slab held still, so by the reduced mass the stretch of a bond to one of its atoms is too low, by up to about half where that atom is much the lighter.", "search": "The learned potential PET-MAD relaxed 112 starts, which were made by docking it at random sites. It then tried 64 changes to the lowest. Another learned potential relaxed 144 more starts. DFT relaxed 4 of the proposed structures.", "known_errors": ["Against 9 binding energies of H, O and small molecules on Ru, Rh and Ir, derived from measurements, the mean absolute error was 0.33 eV (29% of the mean size) in rev-vdW-DF2, 0.49 (43%) in r²SCAN+rVV10, 0.33 (29%) in optB88-vdW and 0.29 (25%) in RPBE. In rev-vdW-DF2, all of them were too strong. RPBE's error is mostly that of NH₃ and two alkanes, which it binds too weakly or not at all. In rev-vdW-DF2, 7 differences between them of over 0.2 eV (0.61 on average) were 25% off, and 100% had the right sign. So rev-vdW-DF2 missed our pass mark (0.2 eV and 25%, with differences under 50% off and 85% right in sign). Trends between faces are barely tested. No measured case had a halogen, a precursor or a large ligand, or was on Mo or a compound.", "A random 75 early fragments were searched again, about three times as hard and from another seed. In rev-vdW-DF2 that found a state over 0.1 eV lower (3% of a mean formation energy) in 6 of them, by at most 0.8 eV. The larger ones among them had had about 50 to 65 starts on PET-MAD, where later ones have 112."], "first_starts_that_became_something_else_on_PET-MAD": {"CH3CHNCH3*": 8, "CH3C(CH3)N* + H*": 1}, "formation_energy_eV": {"reaction": "3 CH4(g) + NH3(g) → CH3CH(CH3)N* + 4 H2(g)", "rev-vdW-DF2": 2.0, "r²SCAN+rVV10": 2.24, "optB88-vdW": 1.92, "RPBE": 3.28, "range": "1.36 eV, 58% of their mean size (0.32 eV without RPBE)", "signs": "agree"}, "in_rev-vdW-DF2": {"bonded": "N to 1 Co and 1 Si", "bonds_to_the_slab_Å": {"N11–Si(s)": [1.71], "N11–Co(s)": [1.88]}, "own_bonds_Å": {"C1–C5": 1.53, "C5–C7": 1.53, "C5–N11": 1.45}, "bader_charge_e": -1.02, "bader_charges_e": {"C1": 0.02, "C5": 0.39, "C7": 0.02, "N11": -1.45}, "work_function_eV": {"clean": 5.15, "with_it": 4.65}, "d_band_centre_of_the_bonded_atoms_when_clean_eV": -1.26, "largest_move_of_a_slab_atom_Å": 0.23, "wavenumbers_cm-1": "46 56 88 202 229 233 277 293 408 530 595 845 898 925 1008 1100 1112 1156 1266 1269 1340 1361 1427 1428 1440 1449 2754 2934 2938 3001 3004 3012 3017", "poses_and_their_eV_above_it_on_the_structures_mesh": [["N to 1 Co and 1 Si", 0.0], ["N to 1 Co and 1 Si", 0.03], ["N to 1 Co and 2 Si", 0.1]], "structure_Å": "C1 0.00 0.00 3.36; H2 -0.77 0.77 3.48; H3 -0.47 -0.89 2.92; H4 0.39 -0.27 4.35; C5 1.13 0.52 2.46; H6 1.89 -0.29 2.35; C7 1.83 1.73 3.08; H8 2.66 2.08 2.44; H9 1.11 2.56 3.20; H10 2.24 1.47 4.07; N11 0.62 0.82 1.14; Co(s) 1.47 1.35 -0.45; Si(s) -0.58 0.19 0.11"}, "run_times": ["a search for a fragment's poses with the learned potential PET-MAD (119 atoms): 644 s on 16 vCPUs (AMD EPYC).", "relaxations with a learned potential, and not DFT (119 atoms): 26 s on one shared H100.", "rev-vdW-DF2 relaxation of a slab, 5 runs (108 to 119 atoms): 32 to 277 s each on 16 vCPUs (AMD EPYC).", "rev-vdW-DF2 single point on a slab, with a search for lower electronic states, 3 runs (108 to 119 atoms): 19 to 374 s each on 16 vCPUs (AMD EPYC).", "r²SCAN+rVV10 single point on a slab, with a search for lower electronic states, 2 runs (108 to 119 atoms): 115 to 208 s each on 16 vCPUs (AMD EPYC).", "optB88-vdW single point on a slab, with a search for lower electronic states, 2 runs (108 to 119 atoms): 45 to 89 s each on 16 vCPUs (AMD EPYC).", "RPBE single point on a slab, with a search for lower electronic states, 2 runs (108 to 119 atoms): 34 to 46 s each on 16 vCPUs (AMD EPYC).", "rev-vdW-DF2 force constants of an adsorbate by finite differences in the DFT code, 2 runs (119 atoms): 429 to 534 s each on 16 vCPUs (AMD EPYC)."]}